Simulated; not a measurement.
{"formula": "CsVCl3", "space_group": "P6_3/mmc", "property": "magnetocrystalline anisotropy and orbital moments", "method": {"name": "r²SCAN with spin–orbit coupling, in the projected form, by second variation, without the spins' canting", "program": "dft", "known_error": "On insulators with first-row d³ or high-spin d⁵ ions in our tests, it missed the measured anisotropy by up to 0.35 meV per magnetic atom. On eight of those in the DFT code, second variation missed by up to 0.13 meV, which was half of that crystal's measured value, and gave the wrong sign for one with a tiny anisotropy. r²SCAN has no unique form for spins that can tilt. On 60 random magnets with small cells, in the DFT code but with older PAW data and coarser k-meshes, the spin–orbit part in its multicollinear form, which we trust less, differed from the projected form's by a median of 21%, and had the other sign for 6."}, "notes": ["Spin–orbit coupling is added to the collinear state by second variation. In r²SCAN the spin moments within atomic spheres are V ±2.40 μB. This calculation leaves out the U, so its moments and gap differ from the ground state's. Without spin–orbit coupling, and on a rough k-mesh, the gap is about 2.7 eV.", "The anisotropy is for 0 K, and includes the dipolar energy. We haven't tested the orbital moments against measurements.", "The remaining notes are on the crystal's structure and ground state.", "In our tests on five chlorides and bromides, the gap in r²SCAN with a U was up to 1.5 eV too narrow.", "r²SCAN+U+rVV10 can choose the wrong magnetic order, or give one to a crystal that really has none."], "structure": {"cell": {"a": 7.182, "c": 6.005}, "sites": [["Cs", "2c", "1/3", "2/3", 0.25], ["V", "2a", 0, 0, 0], ["Cl", "6h", 0.8404, 0.6808, 0.25]], "relaxed_in": "r²SCAN+U+rVV10 (U = 1 eV on V)", "starting_structure": "a measured one from the Crystallography Open Database"}, "values": {"anisotropy_constant_MJ_per_m3": -0.057, "anisotropy_energy_meV_per_magnetic_atom": -0.048, "easy_plane_at_right_angles_to": "c", "direction_is_clear_of_the_known_error": false, "orbital_moments_μB": {"spins along c": {"V": -0.023}, "spins along a": {"V": -0.021}}}, "ground_state": {"method": "r²SCAN+U+rVV10", "program": "dft", "energy_above_hull_meV_per_atom": 0, "magnetic_order": "antiferromagnetic"}, "notes_on_the_results": {"notes": ["In the calculated order, spins are opposed in all of the V–V pairs at 3.00 Å. The real crystal's pattern can be another.", "The spins come out lying in the plane at right angles to c. Along c they cost 0.048 meV per magnetic atom more, so K = −0.057 MJ/m³. K is less than semilocal functionals usually miss by in an insulator, so which direction is easier isn't settled. The order has less symmetry than the crystal, and this is for the domain whose spins are reversed by the shortest step along [110] and kept by that along a.", "In meV per magnetic atom, the energy along a less that along c is made of −0.0077 from spin–orbit coupling in second variation and −0.0399 from the dipolar fields between the atoms (without a sample's shape). Half the change in each element's spin–orbit energy is Cs −0.0006, V −0.0028, Cl −0.0043. That splits what two elements cause together equally between them, and would add up to the first part if second order were exact.", "Orbital moments are means over a site's atoms, projected on orthogonalised (Löwdin) atomic orbitals, in second variation, and positive where parallel to the atom's spin.", "The dipolar part is summed over the spin density of the run without spin–orbit coupling. It leaves out each atom's field on itself, taking an atom to be all the points that lie nearest to it. With touching spheres as the atoms, it would be −0.0421 meV per magnetic atom, in place of −0.0399.", "In its projected form, r²SCAN sees the spin density only along the direction that is being tested, so a tilt of the spins away from that direction has no exchange field. Symmetry lets the spins cant when they lie along some of these directions. The projected form leaves out the energy of that canting, which can exceed the whole anisotropy, and reverse its sign. Second variation in the multicollinear form, which includes canting but can also give an ion a false anisotropy, above all one of spin ½, would make the whole energy along a less that along c −0.062 meV per magnetic atom, in place of −0.048.", "The finest k-mesh has 128 points, with a smearing of 0.05 eV. The directions are compared by their free energies at that smearing. The PAW data and the cutoff, of 429 eV, are the defaults of the DFT code.", "The remaining notes are on the crystal's structure and ground state.", "An estimate puts this formula's other structure higher. It rests on a stored DFT result in the DFT code's r²SCAN+U, shifted by a fit to the scale of the DFT code's r²SCAN+U+rVV10. Only the shift depends on a structure that a learned potential relaxed."]}, "run_times": {"this_property": ["r²SCAN single point (20 atoms, 16 k-points, spin-polarised): 15 s on 8 vCPUs (Intel Xeon).", "NumPy and SciPy, dipolar sum over the spin density: 12 s on 8 vCPUs (Intel Xeon).", "r²SCAN single point with force-theorem magnetic anisotropy, continued from the converged state, 3 runs (20 atoms, 16 k-points, spin-polarised): from 52 s to 2.7 min (128-point k-mesh for the non-self-consistent bands) on 8 vCPUs (Intel Xeon), summing to 6.1 min.", "Together these used 53 vCPU-minutes."]}}